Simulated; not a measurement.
{"formula": "MgPaI6", "space_group": "C2/m", "property": "relaxed structure and formation energy", "method": {"name": "r²SCAN+rVV10", "program": "dft", "known_error": "On compounds of Pa to Cm in our tests, with or without rVV10, it missed over 50 measured formation enthalpies by 0.07 to 0.08 eV per atom and 147 volumes by 2.2% on average. Its competing phases and elements may have used any of our builds. Put on one zero, their energies agreed within 0.13 meV per atom in nine of ten, but about one magnetic run in fifty ended in another state."}, "notes": ["The values with spin–orbit coupling rest on a further run, with no atom moved and the spins started along c. All the others leave it out. With Pa to Cm we haven't tested the coupling's effect on the formation energy against measurement, and it can differ much between functionals and between programs.", "The hull is built from a list of measured and predicted phases of these elements, in the same method. Most of those were relaxed by a learned potential and then loosely by DFT, which in a few left the potential's cell as it was.", "In our tests the cohesive energies of Th to Cm missed by up to 1 eV per atom.", "A label such as I1 counts that element's sites, in the structure's order.", "Our list of phases has no other structure of this formula, so none was compared.", "Few compounds of Pa have been made, so a missing competing phase is likelier than usual.", "A partly filled 5f shell has several states in r²SCAN, and a calculation can end in one that is up to 0.1 eV per atom above the lowest, with another gap and another ranking of the magnetic orders.", "The moments on protactinium are the spins alone, without the orbital moment, which opposes the spin and is usually as large or larger. The real moments on protactinium, and their order, may be quite different, or they may vanish.", "Protactinium has no stable isotope, so this crystal is radioactive.", "With spin–orbit coupling a gap in r²SCAN+rVV10 is usually too narrow, so it needn't be nearer the real one than the gap without.", "r²SCAN+rVV10 can choose the wrong magnetic order, or give one to a crystal that really has none."], "caution": "Some of these results are doubtful; see the notes after them.", "structure": {"cell": {"a": 7.326, "b": 12.808, "c": 7.331, "beta": 109.48}, "sites": [["Mg", "2a", 0, 0, 0], ["Pa", "2d", 0, 0.5, 0.5], ["I", "4i", 0.2514, 0, 0.7517], ["I", "8j", 0.2369, 0.1635, 0.2402]], "relaxed_in": "r²SCAN+rVV10", "before_relaxation": {"source": "a calculated one from the Alexandria database", "space_group": "C2/m", "cell": {"a": 7.417, "b": 14.653, "c": 7.421, "beta": 109.33}, "sites": [["Mg", "2a", 0, 0, 0], ["Pa", "2d", 0, 0.5, 0.5], ["I", "4i", 0.2528, 0, 0.7476], ["I", "8j", 0.2381, 0.1427, 0.2387]]}}, "values": {"formation_energy_eV_per_atom": -1.127, "energy_above_hull_meV_per_atom": 33, "cohesive_energy_eV_per_atom": 3.3, "band_gap_eV": 1.06, "gap_is_direct": true, "least_direct_gap_eV": 1.06, "density_g_per_cm3": 5.21, "volume_Å3_per_atom": 40.53, "magnetic_order": "ferromagnetic", "kind_of_order_is_decided_in_this_method": false, "net_moment_μB_per_formula_unit": 1.0, "formation_energy_with_spin_orbit_eV_per_atom": -1.112, "band_gap_with_spin_orbit_eV": 0.88, "dimensions_of_bonding": 2, "is_polar": false, "nearest_neighbours_Å": {"Mg–I": 2.91, "Pa–I": 2.99}, "neighbours": {"Mg": "6 I (4 at 2.91 and 2 at 2.99 Å) [MgI₆ octahedron]", "Pa": "6 I (2 at 2.99 and 4 at 3.05 Å) [PaI₆ octahedron, angles 87 to 93°]", "I1": "1 Mg at 2.99 Å and 1 Pa at 2.99 Å", "I2": "1 Mg at 2.91 Å and 1 Pa at 3.05 Å"}, "lowest_mixture_of_other_formulas": [{"formula": "PaI4", "space_group": "P2_1/c", "share_of_atoms": 0.625, "formation_energy_eV_per_atom": -1.122, "structure_is_by_analogy": true}, {"formula": "MgI2", "space_group": "P-3m1", "share_of_atoms": 0.375, "formation_energy_eV_per_atom": -1.223, "structure_is_from": "the Materials Project"}], "energy_above_that_mixture_meV_per_atom": 33}, "notes_on_the_results": {"notes": ["DFT reaches this structure both by itself and after a learned potential has taken the relaxation's first steps. No distortion of lower symmetry was looked for, except any that an order of spins or orbitals brings, so the crystal may be unstable against one.", "Another state ties with parallel spins, which are shown by convention.", "Through its 6 I, Mg shares edges with 2 Pa, and corners with 2 Pa. Through its 6 I, Pa shares edges with 2 Mg, and corners with 2 Mg.", "The strongest bonds, judged by their lengths, form layers, and the shortest contact between those is I–I at 4.22 Å.", "The formation energy is relative to hcp Mg, tetragonal Pa and solid I₂.", "The magnetic order is undecided, since the lowest states are too close to rank with confidence. The spins lie 7.3 Å or more apart and hardly couple, so they would be paramagnetic at all but the lowest temperatures.", "The band gap is direct, at the zone-boundary point k = (0, 1, 0.5). Both edges of the gap belong to the majority spin. The valence bands are as high at Γ, to within 0.01 eV. r²SCAN puts the filled 5f levels of protactinium too high and the empty ones too low, so the real gap may be much wider than r²SCAN's, as it was by 1.5 to 2 eV in our tests of three dioxides. Here k is in the reciprocal axes of the conventional cell."]}, "run_times": {"relaxation_and_ground_state": ["The learned potential PET-MAD, first guess at the structure, which DFT may not use (8 atoms): 9 s on 4 vCPUs (Intel Xeon).", "r²SCAN+rVV10 single point, 6 runs (8 atoms): from 12 s (36 k-points, light settings) to 25 s (40 k-points, spin-polarised, light settings) on 4 vCPUs (Intel Xeon), summing to 2.1 min.", "r²SCAN+rVV10 single point, 11 runs (spin-polarised, light settings): from 10 s (8 atoms, 96 k-points) to 26 s (16 atoms, 24 k-points) on 16 vCPUs, summing to 3.0 min.", "r²SCAN+rVV10 relaxation, 6 runs (spin-polarised): from 12 s (8 atoms, 20 k-points, 6 steps) to 41 s (16 atoms, 60 k-points, 2 steps) on 16 vCPUs (Intel Xeon), summing to 2.5 min.", "r²SCAN+rVV10 single point with band energies, 2 runs (8 atoms, 120 k-points, spin-polarised): 40 s (bands at 47 k-points) and 51 s (bands at 79 k-points) on 16 vCPUs (Intel Xeon).", "r²SCAN+rVV10 single point with band energies (8 atoms, 3×3×3 k-mesh, bands at 14 k-points, spin-polarised): 53 s on 4 vCPUs (Intel Xeon).", "r²SCAN+rVV10+SOC single point with band energies, 2 runs (8 atoms, 3×3×3 k-mesh): 18 s (bands at 14 k-points) and 42 s (with a search for the band edges over many further k-points) on 16 vCPUs (Intel Xeon).", "Together these used 2.3 vCPU-hours."]}}